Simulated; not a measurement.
{"formula": "Bi2WO6", "space_group": "C2/m", "property": "Raman spectrum", "method": {"name": "harmonic modes at Γ, from force constants, Born charges and Raman tensors by perturbation theory in r²SCAN, with Placzek's formula for a powder's areas at 532 nm and 300 K, off resonance", "program": "The DFT code, with our own scripts for the modes, their symmetries and their areas", "known_error": "In our tests on 40 insulators, half of 110 measured Raman lines were met within 1.4%, and nine in ten within 7%; none of those crystals had an imaginary mode at Γ."}, "notes": ["Strongest means of largest area. Widths aren't calculated, and a narrow line may stand taller.", "A mode whose frequency is imaginary or zero has no Raman strength.", "Only a few kinds of bond are examined in naming a mode's motion, so it may also stretch others.", "A negative frequency is an imaginary one.", "The vibrations are calculated without spin–orbit coupling, which can shift them with such heavy atoms.", "The remaining notes are on the crystal's structure and ground state.", "A real form can lie above another if it is made at high pressure or temperature. DFT can also misrank two forms, as r²SCAN puts rutile above anatase, and hcp Co above bcc.", "With spin–orbit coupling a gap in r²SCAN is usually too narrow, so it needn't be nearer the real one than the gap without."], "caution": "Some of these results are doubtful; see the notes after them.", "structure": {"cell": {"a": 16.205, "b": 3.809, "c": 8.247, "beta": 102.09}, "sites": [["Bi", "4i", 0.167, 0, 0.07], ["Bi", "4i", 0.1798, 0, 0.6034], ["W", "4i", 0.4967, 0, 0.2961], ["O", "4i", 0.0062, 0, 0.6851], ["O", "4i", 0.2318, 0, 0.3647], ["O", "4i", 0.2526, 0, 0.8819], ["O", "4i", 0.3917, 0, 0.1615], ["O", "4i", 0.4219, 0, 0.4898], ["O", "4i", 0.4289, 0, 0.8329]], "relaxed_in": "r²SCAN", "starting_structure": "a calculated one from the Materials Project"}, "values": {"lines_allowed_by_symmetry": 27, "strongest_line_cm-1": null, "strongest_line_percent_of_area": null, "strongest_line_efficiency_1e-9_per_cm_per_sr": null, "total_efficiency_1e-9_per_cm_per_sr": null, "lines": [{"frequency_cm-1": -89, "symmetry": "Bg", "area_percent_of_strongest": null, "kinetic_energy_and_motion": "W 89%"}, {"frequency_cm-1": 40, "symmetry": "Bg", "area_percent_of_strongest": null, "kinetic_energy_and_motion": "Bi 99%"}, {"frequency_cm-1": 48, "symmetry": "Bg", "area_percent_of_strongest": null, "kinetic_energy_and_motion": "Bi 96%"}, {"frequency_cm-1": 54, "symmetry": "Ag", "area_percent_of_strongest": null, "kinetic_energy_and_motion": "Bi 96%"}, {"frequency_cm-1": 74, "symmetry": "Ag", "area_percent_of_strongest": null, "kinetic_energy_and_motion": "Bi 86%"}, {"frequency_cm-1": 86, "symmetry": "Ag", "area_percent_of_strongest": null, "kinetic_energy_and_motion": "W 54%, O 35%"}, {"frequency_cm-1": 113, "symmetry": "Ag", "area_percent_of_strongest": null, "kinetic_energy_and_motion": "O 47%, W 29%, Bi 23%"}, {"frequency_cm-1": 153, "symmetry": "Bg", "area_percent_of_strongest": null, "kinetic_energy_and_motion": "O 90%"}, {"frequency_cm-1": 155, "symmetry": "Ag", "area_percent_of_strongest": null, "kinetic_energy_and_motion": "Bi 86%"}, {"frequency_cm-1": 162, "symmetry": "Ag", "area_percent_of_strongest": null, "kinetic_energy_and_motion": "Bi 85%"}, {"frequency_cm-1": 184, "symmetry": "Ag", "area_percent_of_strongest": null, "kinetic_energy_and_motion": "W 52%, O 43%"}, {"frequency_cm-1": 223, "symmetry": "Bg", "area_percent_of_strongest": null, "kinetic_energy_and_motion": "O 100%"}, {"frequency_cm-1": 265, "symmetry": "Ag", "area_percent_of_strongest": null, "kinetic_energy_and_motion": "O 96%"}, {"frequency_cm-1": 285, "symmetry": "Bg", "area_percent_of_strongest": null, "kinetic_energy_and_motion": "O 99%"}, {"frequency_cm-1": 289, "symmetry": "Ag", "area_percent_of_strongest": null, "kinetic_energy_and_motion": "O 88%"}, {"frequency_cm-1": 317, "symmetry": "Ag", "area_percent_of_strongest": null, "kinetic_energy_and_motion": "O 98%"}, {"frequency_cm-1": 369, "symmetry": "Bg", "area_percent_of_strongest": null, "kinetic_energy_and_motion": "O 100%"}, {"frequency_cm-1": 375, "symmetry": "Ag", "area_percent_of_strongest": null, "kinetic_energy_and_motion": "O 92%"}, {"frequency_cm-1": 380, "symmetry": "Ag", "area_percent_of_strongest": null, "kinetic_energy_and_motion": "O 94%"}, {"frequency_cm-1": 422, "symmetry": "Ag", "area_percent_of_strongest": null, "kinetic_energy_and_motion": "O 99%"}, {"frequency_cm-1": 426, "symmetry": "Bg", "area_percent_of_strongest": null, "kinetic_energy_and_motion": "O 100%"}, {"frequency_cm-1": 440, "symmetry": "Ag", "area_percent_of_strongest": null, "kinetic_energy_and_motion": "O 99%"}, {"frequency_cm-1": 479, "symmetry": "Ag", "area_percent_of_strongest": null, "kinetic_energy_and_motion": "O 99%"}, {"frequency_cm-1": 611, "symmetry": "Bg", "area_percent_of_strongest": null, "kinetic_energy_and_motion": "O 100%; stretches W–O"}, {"frequency_cm-1": 616, "symmetry": "Ag", "area_percent_of_strongest": null, "kinetic_energy_and_motion": "O 97%; stretches W–O"}, {"frequency_cm-1": 735, "symmetry": "Ag", "area_percent_of_strongest": null, "kinetic_energy_and_motion": "O 93%; stretches W–O"}, {"frequency_cm-1": 891, "symmetry": "Ag", "area_percent_of_strongest": null, "kinetic_energy_and_motion": "O 95%; stretches W–O"}], "optical_modes_by_where_symmetry_allows_them": {"Raman": "18Ag + 9Bg", "infrared": "8Au + 16Bu"}, "mean_electronic_permittivity": 6.12}, "ground_state": {"method": "r²SCAN", "program": "dft", "energy_above_hull_meV_per_atom": 22, "magnetic_order": "none"}, "notes_on_the_results": {"notes": ["Its lines under 50 cm⁻¹ aren't counted among the strongest, in the shares or in the efficiencies. They lie close to the laser's own line, and their areas go nearly as the inverse square of an unsure frequency. As calculated, and in percent of the strongest line above 50 cm⁻¹, those areas are 44 at 40 and 95 at 48 cm⁻¹.", "By the unsettled areas, the line of largest area above 50 cm⁻¹, at 891 cm⁻¹ and of symmetry Ag, has an efficiency of 825 × 10⁻⁹ per cm and steradian, and 19% of the area of all the lines above 50 cm⁻¹. Together, they have 4248 × 10⁻⁹ per cm and steradian.", "The line at 153 cm⁻¹ is 68% as strong as the strongest, so the calculation's error could make them change places.", "No strongest line or area counts as a value, since the structure is unstable as calculated.", "In the vibration at 891 cm⁻¹, with the largest move of an atom taken as 0.1 Å, the first-order changes of length include 0.00 to +0.11 Å for W–O (1.77 to 1.97 Å long, and changing most at 1.77) and −0.07 to +0.01 Å for Bi–O (2.29 to 2.72 Å long, and changing most at 2.68).", "For the three strongest lines above 50 cm⁻¹ by the unsettled areas, the sites with at least 15% of the kinetic energy are: O6 (75%) and O4 (18%) in the Ag line at 891 cm⁻¹; O4 (53%) and O6 (17%) in the Bg line at 153 cm⁻¹; Bi1 (74%) and Bi2 (22%) in the Ag line at 54 cm⁻¹. An element's sites are numbered in the structure's order.", "With a least direct gap of only 2.64 eV in r²SCAN, the Raman strengths are rough, and in our test a gap of 1.2 eV gave ZnO the wrong strongest line. They grow fast as a gap narrows, so any error in the gap shows in them, and a laser of 2.33 eV that is near the real gap, or above it, gives other strengths, by resonance.", "An imaginary frequency means that in r²SCAN the crystal would distort along that vibration. Moving the atoms along the vibration at 160i cm⁻¹ would lower the space group to C2.", "An imaginary mode, Au at 160i cm⁻¹, isn't Raman-active, and so isn't among the lines.", "Its harmonic spectrum, by frozen waves, has a mode of 159i cm⁻¹ at Γ, so the crystal may distort at 0 K, and all of this is for the undistorted structure.", "The remaining notes are on the crystal's structure and ground state.", "The crystal lies 22 meV per atom above another structure of this formula, a measured one (COD 2108252) in space group Pca2_1.", "Without spin–orbit coupling, a wide gap in r²SCAN of an oxide of Bi is typically within about 10% of the measured edge of absorption."]}, "run_times": {"this_property": ["r²SCAN DFPT Γ-point phonons, permittivity and Born charges with their ground state (18 atoms, 80 k-points, further k-points of its own for the field's response): 75 s on 16 vCPUs (AMD EPYC).", "r²SCAN DFPT Raman tensors and χ⁽²⁾ with their ground state (18 atoms, 36 k-points, 108-point k-mesh for the density and further k-points of its own for the field's response): 2.5 min on 16 vCPUs (AMD EPYC).", "Together these used 60 vCPU-minutes."]}}